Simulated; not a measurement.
{"formula": "UI2F", "space_group": "R3m", "property": "one free layer's structure and bands, and the energy to peel it off the crystal", "method": {"name": "r²SCAN+rVV10, with HSE06 for the gap that is marked so", "program": "dft", "known_error": "Layers with moments or a Hubbard U are all but untested against measurement, and in our tests of r²SCAN+rVV10 on others its exfoliation energies lay within the wide scatter of measurements for three crystals and 35% under the one measurement for a fourth, the gaps of 11 monolayers were on average a fifth narrower than tunnelling spectra give on a substrate (which itself narrows them), and the ionisation energies of three dichalcogenides were within 0.15 eV of the usual values on a substrate, so that with the narrow gaps their affinities came out 0.4 to 0.6 eV too large, while wide-gap BN's ionisation energy was 1.5 eV too small. Those tests were all without HSE06."}, "notes": ["Here k is in the reciprocal vectors of the layer's cell.", "The f electrons may fill other orbitals in each run in HSE06 or with spin–orbit coupling, which isn't checked, so those gaps are less sure.", "The layer's other figures leave out spin–orbit coupling.", "The free layer keeps the order of spins that it has within the crystal, and no other was tried.", "The crystal's spins or orbitals distort it. The bulk structure given here averages that out, but the layer keeps it, and its strain and contacts are counted from the distorted crystal.", "The shortest contact between the crystal's layers is I–I.", "The layer was relaxed with about 14 Å of vacuum between its images, keeping its symmetry, and wasn't tested for distortions or unstable vibrations. Its cell is converged to about 0.3% by its stress, with any steps made between relaxations in fixed cells.", "The space group and the ground state are the bulk crystal's, as are the sizes of the errors in the later notes, though their warnings about the method hold for the layer too.", "The remaining notes are on the crystal's structure and ground state.", "A partly filled 5f shell has several states in r²SCAN, and a calculation can end in one that is up to 0.1 eV per atom above the lowest, with another gap and another ranking of the magnetic orders.", "The ground state's moments on uranium are the spins alone, without the orbital moments that spin–orbit coupling brings. The real moments on uranium, and their order, may be quite different, or they may vanish.", "r²SCAN puts the filled 5f levels of uranium too high and the empty ones too low, so the real gap may be much wider than r²SCAN's, as it was by 1.5 to 2 eV in our tests of three dioxides.", "With spin–orbit coupling a gap in r²SCAN+rVV10 is usually too narrow, so it needn't be nearer the real one than the gap without.", "r²SCAN+rVV10 can choose the wrong magnetic order, or give one to a crystal that really has none."], "caution": "Some of these results are doubtful; see the notes after them.", "structure": {"free_layer": {"layer_group_in_its_standard_setting": "cm2m", "cell": {"a": 4.23, "b": 4.26, "gamma": 119.77}, "columns": ["element", "x", "y", "height_Å", "moment_within_its_sphere_μB"], "atoms": [["U", 0.1699, 0.3398, 0.0, 2.53], ["I", 0.4999, 0.9998, -2.202, -0.02], ["I", 0.4999, 0.9998, 2.202, -0.02], ["F", 0.8342, 0.6684, 0.0, 0.01]], "relaxed_in": "r²SCAN+rVV10"}, "bulk_crystal": {"cell": {"a": 4.248, "c": 23.457}, "sites": [["U", "3a", 0, 0, 0], ["I", "3a", 0, 0, 0.2396], ["I", "3a", 0, 0, 0.4272], ["F", "3a", 0, 0, 0.6667]], "relaxed_in": "r²SCAN+rVV10", "starting_structure": "a calculated one from the Alexandria database"}}, "values": {"exfoliation_energy_meV_per_Å2": 14.3, "exfoliation_energy_meV_per_atom": 56, "layer_band_gap_eV": 0.81, "layer_gap_is_direct": null, "layer_least_direct_gap_within_one_spin_eV": 0.87, "layer_least_direct_gap_at": "Γ", "layer_band_gap_hse06_eV": 1.93, "layer_band_gap_with_spin_orbit_eV": 0.57, "layer_ionisation_energy_eV": 4.55, "layer_electron_affinity_eV": 3.74, "layer_magnetic_order": "ferromagnetic", "layer_net_moment_μB_per_formula_unit": 3.0, "layer_thickness_between_outermost_nuclei_Å": 4.4, "layer_strain_when_freed_percent": {"least": -0.5, "greatest": 0.6}, "layer_spacing_in_the_crystal_Å": 7.82, "shortest_contact_between_layers_Å": 4.21}, "ground_state": {"method": "r²SCAN+rVV10", "program": "dft", "energy_above_hull_meV_per_atom": 0, "magnetic_order": "ferromagnetic", "kind_of_order_is_decided_in_this_method": false}, "notes_on_the_results": {"notes": ["Those differ slightly, which adds to the error of any difference between the runs, and can by itself fail a check.", "The layer's gap comes out indirect, with its valence top at k = (0, 0.5) and its conduction bottom at Γ, but by under 0.1 eV, too little for the method to settle.", "In HSE06, by the DFT code, at the same positions and without spin–orbit coupling, the layer's gap is 1.93 eV. The crystal's gap in HSE06 is 1.88 eV.", "In the DFT code's r²SCAN+rVV10, the layer's gap is 0.57 eV with spin–orbit coupling and 0.81 eV without. The gaps alone don't show whether it has inverted the bands. The run with the coupling was started with the spins along the layer's normal.", "The layer keeps about the crystal's gap, which suggests that its f electrons fill the same orbitals. If they don't, the exfoliation energy may be far off.", "The remaining notes are on the crystal's structure and ground state.", "The magnetic order is undecided, since an order that lay near or below parallel spins in rougher runs has no final run on this structure.", "The gap depends on the magnetic order: on the k-points of the final runs in r²SCAN+rVV10, an order with opposed spins at +4.2 meV per U has a gap about 0.3 eV wider than the given order's.", "A distortion to a lower symmetry shifts atoms by up to 0.02 Å, which is averaged out in the structure that is given."]}, "run_times": {"this_property": ["r²SCAN+rVV10 single point, 3 runs (8 atoms, 200 k-points, spin-polarised): 91 s to 3.9 min each on 16 vCPUs (Intel Xeon), summing to 7.3 min.", "r²SCAN+rVV10 single point (8 atoms, 40 k-points, spin-polarised, cell with vacuum): 4.5 min on 16 vCPUs (AMD EPYC).", "r²SCAN+rVV10 single point (4 atoms, 64 k-points, spin-polarised, cell with vacuum): 62 s on 4 vCPUs (AMD EPYC).", "r²SCAN+rVV10 relaxation in a fixed cell, 9 runs (8 atoms, 40 k-points, spin-polarised, cell with vacuum): from 68 s (5 steps) to 7.7 min (6 steps) on 16 vCPUs, summing to 35 min.", "r²SCAN+rVV10 single point with band energies, 2 runs (4 atoms, 64 k-points, bands at 132 k-points, spin-polarised, cell with vacuum): 49 to 54 s each on 16 vCPUs (Intel Xeon).", "r²SCAN+rVV10 single point with band energies, 3 runs (4 atoms, spin-polarised, cell with vacuum): from 65 s (64 k-points, bands at 20 k-points) to 70 s (48 k-points, bands at 13 k-points) on 4 vCPUs (AMD EPYC), summing to 3.4 min.", "HSE06 single point with band energies, 4 runs (4 atoms, bands at 2 k-points, spin-polarised): from 70 s to 2.4 min (both of those: 30 k-points) on 16 vCPUs, summing to 6.3 min.", "PBEsol+U single point, 4 runs (4 atoms, spin-polarised): from 4 s (24 k-points) to 9 s (12 k-points, cell with vacuum) on 4 vCPUs (AMD EPYC), summing to 28 s.", "PBEsol+U search for the lowest filling of the orbitals, 2 runs (4 atoms, spin-polarised, light settings): 8 s (12 k-points, cell with vacuum) and 18 s (24 k-points) on 4 vCPUs.", "r²SCAN+rVV10+SOC single point with band energies, 2 runs (4 atoms, 48 k-points, cell with vacuum): 2.4 min (bands at 13 k-points) and 3.0 min (with a search for the band edges over many further k-points) on 16 vCPUs (Intel Xeon).", "Together these used 16 vCPU-hours."]}}